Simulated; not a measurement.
{"formula": "Zr7Ni10", "space_group": "Cmce", "property": "relaxed structure and formation energy", "method": {"name": "r²SCAN", "program": "dft", "known_error": "On alloys and other crystals with few anions or none in our tests, it missed measured formation enthalpies by 0.05 eV per atom and volumes by 1.5% on average. Its competing phases and elements may have used any of our builds. Put on one zero, their energies agreed within 0.13 meV per atom in nine of ten, but about one magnetic run in fifty ended in another state."}, "notes": ["A learned potential took the relaxation's first steps, and DFT finished it. No distortion of lower symmetry was looked for, except any that an order of spins or orbitals brings, so the crystal may be unstable against one.", "The hull is built from a list of measured and predicted phases of these elements, in the same method. Most of those were relaxed by a learned potential and then loosely by DFT, which in a few left the potential's cell as it was.", "In our tests the cohesive energies of 22 transition metals missed by 0.4 eV per atom on average, and a compound carries its elements' errors in proportion.", "The states at the Fermi level are averaged over about 0.1 eV.", "A label such as Zr1 counts that element's sites, in the structure's order.", "The formation energy is relative to ω-Zr (lower in r²SCAN than its usual form) and ferromagnetic fcc Ni."], "values": {"formation_energy_eV_per_atom": -0.432, "energy_above_hull_meV_per_atom": 19, "cohesive_energy_eV_per_atom": 5.51, "band_gap_eV": 0.0, "states_at_fermi_level_per_eV_per_atom": 0.7, "unenhanced_sommerfeld_coefficient_mJ_per_K2_per_mol_of_atoms": 1.64, "density_g_per_cm3": 7.93, "volume_Å3_per_atom": 15.09, "magnetic_order": "none", "dimensions_of_bonding": 3, "is_polar": false, "nearest_neighbours_Å": {"Zr–Ni": 2.59, "Ni–Ni": 2.62}, "neighbours": {"Zr1": "8 Ni at 2.61 Å and 4 Zr at 3.33 Å", "Zr2": "10 Ni (6 at 2.73 and 4 at 2.77 Å) and 6 Zr (2 at 3.29, 2 at 3.32 and 2 at 3.37 Å)", "Zr3": "8 Ni at 2.59 to 2.71 Å and 6 Zr (2 at 3.19, 2 at 3.29 and 2 at 3.32 Å)", "Zr4": "7 Ni at 2.68 to 2.77 Å and 6 Zr (2 at 3.19, 2 at 3.33 and 2 at 3.37 Å) [4 more Ni at 3.32 to 3.33 Å]", "Ni1": "5 Ni (2 at 2.62, 2 at 2.63 and 1 at 2.74 Å) and 5 Zr at 2.68 to 2.77 Å", "Ni2 and Ni3": "6 Zr at 2.59 to 2.77 Å and 4 Ni at 2.62 to 2.70 Å"}, "lowest_mixture_of_other_formulas": [{"formula": "ZrNi", "space_group": "Cmcm", "share_of_atoms": 0.647, "formation_energy_eV_per_atom": -0.456, "structure_is_from": "the Materials Project"}, {"formula": "ZrNi3", "space_group": "P6_3/mmc", "share_of_atoms": 0.353, "formation_energy_eV_per_atom": -0.441, "structure_is_from": "the Materials Project"}], "energy_above_that_mixture_meV_per_atom": 19}, "measured": ["Measured at 293 K: a = 12.381 Å, b = 9.185 Å and c = 9.221 Å (Joubert et al., Acta Crystallographica C, 1997; COD 2006685). The relaxed volume is 2.1% smaller. In the measured cell, the relaxed fractional coordinates put every atom within 0.03 Å of its measured place.", "Measured: formation enthalpy -886.9 kJ/mol (experimental value quoted from Henaff et al.).", "Measured: formation enthalpy -886.9 kJ/mol, or -0.5407 eV/atom (experimental value quoted from Henaff et al.).", "Measured: volume 15.42 Å³/atom (293 K, diffraction)."], "structure": {"cell": {"a": 12.337, "b": 9.118, "c": 9.121}, "sites": [["Zr", "4a", 0, 0, 0], ["Zr", "8d", 0.3085, 0, 0], ["Zr", "8e", 0.25, 0.2482, 0.25], ["Zr", "8f", 0, 0.1861, 0.314], ["Ni", "8f", 0, 0.1069, 0.6058], ["Ni", "16g", 0.145, 0.0081, 0.7926], ["Ni", "16g", 0.1452, 0.2078, 0.0076]], "relaxed_in": "r²SCAN", "before_relaxation": {"source": "a measured one from the Crystallography Open Database", "space_group": "Cmce", "cell": {"a": 12.381, "b": 9.185, "c": 9.221}, "sites": [["Zr", "4a", 0, 0, 0], ["Zr", "8d", 0.3063, 0, 0], ["Zr", "8e", 0.25, 0.2453, 0.25], ["Zr", "8f", 0, 0.1878, 0.3115], ["Ni", "8f", 0, 0.1076, 0.6058], ["Ni", "16g", 0.1444, 0.0111, 0.7918], ["Ni", "16g", 0.1449, 0.2084, 0.0083]]}}, "notes_on_the_results": {"notes": ["No other structure of this formula was found to lie lower.", "The relaxed crystal is itself among the listed phases, one from the Materials Project, and the Materials Project or the COD lists a sample in its space group.", "No lower state came from starting with parallel or opposed spins."]}, "run_times": {"relaxation_and_ground_state": ["The learned potential PET-OMat, first guess at the structure, which DFT may not use (34 atoms): 11 s on 4 vCPUs (AMD EPYC).", "r²SCAN single point, 15 runs: from 11 s (34 atoms, 60 k-points, light settings) to 71 s (68 atoms, 36 k-points, spin-polarised, light settings) on 16 vCPUs (AMD EPYC), summing to 6.7 min.", "r²SCAN relaxation (34 atoms, 72 k-points, 5 steps): 25 s on 16 vCPUs (AMD EPYC).", "r²SCAN single point with band energies (34 atoms, 108 k-points, bands at 95 k-points): 59 s on 16 vCPUs (AMD EPYC).", "Together these used 2.2 vCPU-hours."]}}